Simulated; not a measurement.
{"material": "amorphous W₅₀Ir₄₀Ta₁₀", "nominal_atomic_percent": {"Ir": 40.0, "Ta": 10.0, "W": 50.0}, "how_its_cells_were_made": "The learned potential PET-MAD-S 1.6 cooled 6 melts of about 100 atoms (starting temperature 2900 to 3400 K) at 24 to 220 K/ps, with its pressure corrected to DFT's, to 45% of their starting temperature, and then to 300 K in a few ps. VASP, in r²SCAN at one k-point, without spin, then relaxed each glass's atoms and volume at 0 K. So fast a quench leaves more disorder than a real glass has, and the composition may really crystallise or unmix.", "cell": "Number 2 of 5. One cell's values scatter about the glass's.", "atoms_in_the_cell": {"Ir": 40, "Ta": 10, "W": 50}, "structure": {"method": "A learned potential's quench, relaxed in r²SCAN by VASP.", "cubic_cell_side_angstrom": 11.686, "positions_angstrom": {"Ir": [[5.84, 9.04, 11.46], [8.89, 4.72, 1.65], [6.16, 2.62, 5.4], [5.44, 5.61, 0.98], [0.78, 10.84, 3.9], [11.47, 6.05, 6.18], [2.63, 2.38, 10.95], [4.81, 1.04, 0.08], [1.54, 6.82, 2.45], [4.43, 5.21, 8.15], [6.7, 10.51, 3.47], [9.27, 5.26, 7.82], [8.26, 2.5, 7.31], [0.15, 4.36, 8.14], [6.77, 0.16, 7.96], [6.91, 4.42, 8.61], [3.6, 10.36, 10.59], [9.44, 0.02, 7.21], [11.2, 0.75, 1.97], [5.97, 6.48, 10.1], [4.19, 7.75, 7.07], [5.89, 8.18, 2.31], [2.33, 4.61, 6.28], [9.77, 5.7, 4.0], [2.91, 0.7, 6.98], [10.35, 8.42, 11.21], [0.12, 8.67, 6.82], [8.51, 7.21, 9.63], [4.58, 10.28, 7.66], [2.7, 4.35, 3.27], [8.95, 9.13, 7.87], [6.35, 7.32, 5.1], [1.07, 2.86, 1.35], [0.86, 2.45, 6.12], [0.52, 9.19, 1.61], [1.04, 6.86, 11.43], [10.54, 3.0, 3.04], [2.2, 9.34, 8.41], [8.32, 9.87, 10.39], [2.46, 5.18, 9.83]], "Ta": [[3.67, 7.62, 9.94], [2.45, 2.9, 8.34], [8.51, 0.71, 2.43], [2.05, 11.64, 0.94], [11.06, 7.21, 8.88], [9.14, 7.3, 6.08], [2.85, 5.06, 0.71], [11.53, 7.96, 4.2], [7.74, 7.18, 0.46], [8.12, 3.13, 3.76]], "W": [[9.59, 3.3, 9.63], [9.94, 9.92, 5.41], [0.33, 4.03, 10.67], [6.85, 2.1, 10.02], [7.1, 5.84, 3.14], [4.46, 0.78, 9.21], [5.24, 2.68, 7.72], [10.2, 7.36, 1.88], [1.19, 9.39, 10.82], [1.87, 6.71, 7.79], [3.57, 2.45, 5.11], [7.11, 9.76, 6.1], [3.39, 0.02, 3.7], [8.0, 9.71, 1.38], [2.42, 6.99, 5.15], [7.54, 4.81, 5.75], [2.47, 9.73, 5.82], [4.13, 6.57, 3.15], [10.45, 0.96, 4.74], [10.13, 10.21, 2.87], [11.51, 5.06, 1.67], [10.17, 3.64, 5.91], [5.13, 0.15, 5.71], [7.21, 0.16, 0.04], [10.15, 5.68, 11.21], [5.82, 1.26, 3.07], [6.39, 9.02, 8.86], [3.35, 8.28, 0.86], [11.1, 10.42, 9.08], [8.4, 8.26, 3.61], [1.32, 1.73, 3.72], [4.7, 10.62, 1.63], [7.82, 0.58, 5.25], [7.62, 4.64, 11.06], [4.73, 5.27, 5.54], [11.55, 1.42, 10.94], [1.58, 0.2, 9.44], [6.6, 2.9, 1.14], [6.71, 6.79, 7.56], [11.14, 1.7, 8.17], [0.51, 11.4, 6.72], [9.23, 2.36, 0.4], [4.81, 3.88, 10.53], [3.53, 2.2, 1.98], [0.49, 4.52, 4.33], [4.74, 9.22, 4.71], [5.31, 3.97, 3.24], [8.99, 0.64, 9.66], [2.67, 9.14, 3.17], [10.28, 10.96, 0.14]]}}, "density": {"method": "The volume that VASP's r²SCAN gave after the learned potential's quench.", "known_error": "Against 31 measured amorphous metals it was 3% high on average, and its root-mean-square error in a change was 9%.", "g_per_cm3": 19.4}, "resistivity": {"method": "Calculated by the Kubo–Greenwood formula, in r²SCAN without spin, by our plane-wave PAW DFT code, at 500 eV on a shifted 3×3×3 mesh. The formula's delta function is broadened to a half-width of 0.1 eV at 1/e of its height. The conductivity is averaged over the axes. The structure is VASP's relaxed one, with no thermal motion, so the temperature enters only by the Fermi function. Spin–orbit coupling, localisation beyond the cell, and a real sample's impurities, voids and surfaces are left out.", "known_error": "It narrowly missed our bar on 93 measured amorphous metals with under 40% of Mn, Fe and Co. It was about 10% low on average, and the root-mean-square error of the logarithm was 26% (32% among films), against 53% for one constant. By a split made afterwards, the 71 that are based on transition metals give 21% against 28%, with 83% of clearly different pairs in the right order, where our bar is 85%. All ten that measure over 300 µΩ cm came out at 0.4 to 0.7 of that. Only one of the 93 held nitrogen, and none was a boride or phosphide of an early transition metal.", "cautions": ["Some of these results are doubtful; see the notes after them."], "at_300_k_microohm_cm": 164.0, "at_other_broadenings_microohm_cm": {"0.05 eV": 177.0, "0.2 eV": 155.0, "0.4 eV": 145.0}, "notes_on_the_results": {"cautions": ["In this cell, the program found no broadening at which the conductivity is level at 300 K.", "Among the checked alloys that were calculated at 100 to 200 µΩ cm, one constant did as well as this method (22%), so a small difference from another such alloy may not be real."]}}, "density_of_states": {"method": "Our sums over the same levels, in r²SCAN without spin, by our plane-wave PAW DFT code, each broadened by exp(−x²/s²) with s = 0.15 eV, and counting both spins.", "known_error": "It wasn't checked against measurements. A measured Sommerfeld coefficient is larger than the bare one, by the electrons' coupling to vibrations and spins.", "at_the_fermi_level_per_ev_and_atom": 0.66}, "run_times": ["r²SCAN ground state and Kubo–Greenwood sums in our DFT code (100 atoms): 426 s on 16 vCPUs (AMD EPYC)."]}